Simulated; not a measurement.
{"formula": "ScTaCoRu", "space_group": "P4mm", "property": "Bader charges", "method": {"name": "r²SCAN, with Bader's analysis of the density", "program": "our DFT code", "known_error": "In our tests on over 100 crystals, our DFT code's and VASP's mean charges of an element differed by 0.01 e in the median, and by about 0.3 e at most, in perchlorates, where our DFT code's match a calculation with all the electrons."}, "notes": ["A Bader charge is not an oxidation state: in a salt it's usually smaller, and in an alloy it also counts how the atoms share the space.", "Our own script averages the atoms' charges, and gives any maximum of the density on a bond between two like atoms of a non-metal or metalloid to those atoms.", "Electrons between the atoms, as in an electride, count as an atom's unless the density has a maximum there.", "The values leave out spin–orbit coupling.", "The remaining notes are on the crystal's structure and ground state.", "r²SCAN puts the magnetic metals Cr, Fe and Co too low in energy beside many of their compounds, so one that has been made can seem unstable, most of all where that element is among its competing phases.", "r²SCAN can give a metal moments that are too large, or that the real one lacks, and can choose the wrong order."], "values": {"mean_charges_e": {"Sc": 1.5, "Ta": 1.12, "Co": -1.11, "Ru": -1.51}, "mean_basin_volumes_Å3": {"Sc": 10.4, "Ta": 14.1, "Co": 17.2, "Ru": 20.9}}, "structure": {"cell": {"a": 3.133, "c": 6.37}, "sites": [["Sc", "1a", 0, 0, 0], ["Ta", "1a", 0, 0, 0.4914], ["Co", "1b", 0.5, 0.5, 0.2635], ["Ru", "1b", 0.5, 0.5, 0.7279]], "relaxed_in": "r²SCAN", "starting_structure": "a calculated one from the Alexandria database"}, "ground_state": {"method": "r²SCAN", "program": "our DFT code", "energy_above_hull_meV_per_atom": 21, "magnetic_order": "ferromagnetic"}, "run_times": {"this_property": ["Our DFT code, r²SCAN single point with Bader charges (4 atoms, 3,456 k-points, spin-polarised): 2.0 min on 4 vCPUs (AMD EPYC)."]}}